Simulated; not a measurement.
{"formula": "C17H10AgF5N4O2", "space_group": "P-1", "property": "Bader charges", "method": {"name": "r²SCAN+rVV10, with Bader's analysis of the density", "program": "our DFT code", "known_error": "In our tests on over 100 crystals, our DFT code's and VASP's mean charges of an element differed by 0.01 e in the median, and by about 0.3 e at most, in perchlorates, where our DFT code's match a calculation with all the electrons."}, "notes": ["Sites are numbered by element in the order of the structure's list, and are given only where an element's atoms differ by 0.05 e or more.", "A Bader charge is not an oxidation state: in a salt it's usually smaller, and in an alloy it also counts how the atoms share the space.", "Our own script averages the atoms' charges, and gives any maximum of the density on a bond between two like atoms of a non-metal or metalloid to those atoms.", "The remaining notes are on the crystal's structure and ground state.", "r²SCAN+rVV10 puts Cu's and Ag's filled d levels too high, so such a compound's gap is typically 0.6 to 1.1 eV too narrow, and can close."], "structure": {"cell": {"a": 5.419, "b": 10.325, "c": 14.999, "alpha": 73.44, "beta": 87.53, "gamma": 83.77}, "sites": [["Ag", "2i", 0.1696, 0.0417, 0.3881], ["C", "2i", 0.0252, 0.3615, 0.0094], ["C", "2i", 0.0862, 0.3774, 0.5635], ["C", "2i", 0.1164, 0.5436, 0.4143], ["C", "2i", 0.1485, 0.586, 0.9347], ["C", "2i", 0.1706, 0.446, 0.9452], ["C", "2i", 0.1985, 0.6913, 0.6297], ["C", "2i", 0.2061, 0.4204, 0.4769], ["C", "2i", 0.2249, 0.811, 0.8236], ["C", "2i", 0.2452, 0.7846, 0.1863], ["C", "2i", 0.2658, 0.8386, 0.2726], ["C", "2i", 0.3011, 0.6755, 0.8659], ["C", "2i", 0.3329, 0.884, 0.0961], ["C", "2i", 0.3813, 0.8855, 0.7575], ["C", "2i", 0.4024, 0.6062, 0.6146], ["C", "2i", 0.4236, 0.3395, 0.4525], ["C", "2i", 0.4633, 0.3718, 0.1621], ["C", "2i", 0.4715, 0.2004, 0.498], ["O", "2i", 0.08, 0.9152, 0.2852], ["O", "2i", 0.4632, 0.8029, 0.3149], ["N", "2i", 0.1585, 0.8212, 0.5805], ["N", "2i", 0.3246, 0.8751, 0.516], ["N", "2i", 0.3231, 0.298, 0.2274], ["N", "2i", 0.4028, 0.1686, 0.2685], ["H", "2i", 0.044, 0.2542, 0.0147], ["H", "2i", 0.0468, 0.8599, 0.8379], ["H", "2i", 0.0566, 0.6565, 0.6818], ["H", "2i", 0.157, 0.2856, 0.6151], ["H", "2i", 0.2029, 0.5757, 0.3463], ["H", "2i", 0.298, 0.4028, 0.9012], ["H", "2i", 0.3311, 0.9921, 0.7233], ["H", "2i", 0.3444, 0.1475, 0.5498], ["H", "2i", 0.3818, 0.4746, 0.1303], ["H", "2i", 0.4188, 0.4997, 0.6534], ["F", "2i", 0.0109, 0.7606, 0.173], ["F", "2i", 0.1768, 0.9978, 0.0734], ["F", "2i", 0.3426, 0.8285, 0.0251], ["F", "2i", 0.3918, 0.665, 0.1962], ["F", "2i", 0.4409, 0.0831, 0.8937]], "relaxed_in": "r²SCAN+rVV10", "starting_structure": "a measured one from the Crystallography Open Database"}, "values": {"mean_charges_e": {"Ag": 0.66, "C": 0.41, "O": -1.25, "N": -0.72, "H": 0.11, "F": -0.67}, "charges_of_unlike_sites_e": {"C1": -0.02, "C2": -0.03, "C3": -0.03, "C4": -0.01, "C5": -0.03, "C6": 0.53, "C7": -0.01, "C8": -0.01, "C9": 1.2, "C10": 1.85, "C11": -0.01, "C12": 1.92, "C13": 0.53, "C14": -0.01, "C15": 0.01, "C16": 0.56, "C17": 0.58, "H1": 0.08, "H2": 0.12, "H3": 0.13, "H4": 0.12, "H5": 0.06, "H6": 0.08, "H7": 0.16, "H8": 0.11, "H9": 0.09, "H10": 0.11}, "mean_basin_volumes_Å3": {"Ag": 20.9, "C": 9.0, "O": 16.8, "N": 12.7, "H": 5.7, "F": 15.2}}, "ground_state": {"method": "r²SCAN+rVV10", "program": "our DFT code", "energy_above_hull_meV_per_atom": 345, "magnetic_order": "none"}, "notes_on_the_results": {"notes": ["The remaining notes are on the crystal's structure and ground state.", "Its volume ends 7% smaller than in the measured structure from which it began. The calculation leaves out thermal and zero-point expansion."]}, "run_times": {"this_property": ["Our DFT code, r²SCAN+rVV10 single point with Bader charges (78 atoms, 60 k-points): 75 s on 16 vCPUs (AMD EPYC)."]}}